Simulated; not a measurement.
{"formula": "NiO2", "space_group": "P6_3mc", "property": "one free layer's structure and bands, and the energy to peel it off the crystal", "method": {"name": "r²SCAN+U+rVV10 (U = 2.4 eV on Ni), with HSE06 for the gap that is marked so", "program": "dft", "known_error": "Layers with moments or a Hubbard U are all but untested against measurement, and in our tests of r²SCAN+rVV10 on others its exfoliation energies lay within the wide scatter of measurements for three crystals and 35% under the one measurement for a fourth, the gaps of 11 monolayers were on average a fifth narrower than tunnelling spectra give on a substrate (which itself narrows them), and the ionisation energies of three dichalcogenides were within 0.15 eV of the usual values on a substrate, so that with the narrow gaps their affinities came out 0.4 to 0.6 eV too large, while wide-gap BN's ionisation energy was 1.5 eV too small. Those tests were all without HSE06."}, "notes": ["The layer's gap and levels depend on the Hubbard U, and on the program: in our tests on three such layers, two programs' gaps differed by 0.03 to 0.5 eV.", "The layer's values leave out spin–orbit coupling.", "The shortest contact between the crystal's layers is O–O.", "The layer was relaxed with about 14 Å of vacuum between its images, keeping its symmetry, and wasn't tested for distortions or unstable vibrations. Its cell is converged to about 0.3% by its stress, with any steps made between relaxations in fixed cells.", "The space group and the ground state are the bulk crystal's, as are the sizes of the errors in the later notes, though their warnings about the method hold for the layer too.", "The remaining notes are on the crystal's structure and ground state.", "In a compound of low-spin Fe, Co or Ni without moments, the gap in r²SCAN+U+rVV10 can be too wide as well as too narrow."], "caution": "Some of these results are doubtful; see the notes after them.", "values": {"exfoliation_energy_meV_per_Å2": 22.6, "exfoliation_energy_meV_per_atom": 50, "layer_band_gap_eV": 2.19, "layer_gap_is_direct": false, "layer_least_direct_gap_eV": 2.3, "layer_valence_top_at": "a point 0.5 of the way from Γ to K", "layer_conduction_bottom_at": "a point 0.5 of the way from Γ to M", "layer_band_gap_hse06_eV": 3.24, "layer_ionisation_energy_eV": 9.14, "layer_electron_affinity_eV": 6.96, "layer_magnetic_order": "none", "layer_thickness_between_outermost_nuclei_Å": 1.89, "layer_strain_when_freed_percent": -0.2, "layer_spacing_in_the_crystal_Å": 4.35, "shortest_contact_between_layers_Å": 2.94}, "structure": {"free_layer": {"layer_group_in_its_standard_setting": "p-3m1", "cell": {"a": 2.765, "b": 2.765, "gamma": 120.0}, "columns": ["element", "x", "y", "height_Å"], "atoms": [["Ni", 0.0, 0.0, 0.0], ["O", 0.6667, 0.3333, -0.947], ["O", 0.3333, 0.6667, 0.947]], "relaxed_in": "r²SCAN+U+rVV10 (U = 2.4 eV on Ni)"}, "bulk_crystal": {"cell": {"a": 2.77, "c": 8.703}, "sites": [["Ni", "2b", "1/3", "2/3", 0], ["O", "2a", 0, 0, 0.1085], ["O", "2b", "1/3", "2/3", 0.3916]], "relaxed_in": "r²SCAN+U+rVV10 (U = 2.4 eV on Ni)", "starting_structure": "a calculated one from the Alexandria database"}}, "ground_state": {"method": "r²SCAN+U+rVV10", "program": "dft", "energy_above_hull_meV_per_atom": 155, "magnetic_order": "none"}, "notes_on_the_results": {"notes": ["Where the edges lie is less sure than the gap, since other valleys may come close.", "In HSE06, by the DFT code, at the same positions and without spin–orbit coupling, the layer's gap is 3.24 eV, direct or nearly so. If this gap lies between the filled and the empty d levels of Ni, HSE06 may overstate it, since in pyrite it sets such levels over 1 eV farther apart than GW does (Zhang and Jiang, 2021, Front. Chem. 9, 747972). The crystal's gap in HSE06 is 2.52 eV."]}, "run_times": {"this_property": ["r²SCAN+U+rVV10 single point, 4 runs: from 6 s (3 atoms, 64 k-points, cell with vacuum) to 12 s (6 atoms, 256 k-points) on 4 vCPUs (AMD EPYC), summing to 31 s.", "r²SCAN+U+rVV10 relaxation in a fixed cell, 3 runs (3 atoms, 64 k-points, cell with vacuum): from 7 s to 8 s (both of those: 4 steps) on 4 vCPUs (AMD EPYC), summing to 23 s.", "r²SCAN+U+rVV10 single point with band energies, 3 runs (3 atoms, 64 k-points, cell with vacuum): from 5 s (bands at 12 k-points) to 8 s (bands at 77 k-points) on 4 vCPUs (AMD EPYC), summing to 20 s.", "HSE06 single point with band energies, 2 runs: 7 s (3 atoms, 128 k-points, bands at 3 k-points, cell with vacuum) and 11 s (6 atoms, 192 k-points, bands at 4 k-points) on 16 vCPUs (AMD EPYC).", "Together these used 9.7 vCPU-minutes."]}}